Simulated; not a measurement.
{"formula": "Ti2GaSi3", "space_group": "Amm2", "property": "Bader charges", "method": {"name": "r²SCAN, with Bader's analysis of the density", "program": "our DFT code", "known_error": "In our tests on over 100 crystals, our DFT code's and VASP's mean charges of an element differed by 0.01 e in the median, and by about 0.3 e at most, in perchlorates, where our DFT code's match a calculation with all the electrons."}, "notes": ["Sites are numbered by element in the order of the structure's list, and are given only where an element's atoms differ by 0.05 e or more.", "A Bader charge is not an oxidation state: in a salt it's usually smaller, and in an alloy it also counts how the atoms share the space.", "Our own script averages the atoms' charges, and gives any maximum of the density on a bond between two like atoms of a non-metal or metalloid to those atoms.", "Electrons between the atoms, as in an electride, count as an atom's unless the density has a maximum there."], "structure": {"cell": {"a": 3.59, "b": 3.579, "c": 13.599}, "sites": [["Ti", "2a", 0, 0, 0], ["Ti", "2b", 0.5, 0, 0.197], ["Ga", "2a", 0, 0, 0.3471], ["Si", "2a", 0, 0, 0.6576], ["Si", "2b", 0.5, 0, 0.5396], ["Si", "2b", 0.5, 0, 0.8504]], "relaxed_in": "r²SCAN", "starting_structure": "a calculated one, made by putting other elements into a structure from the Materials Project or the Crystallography Open Database and relaxing it with the learned potential PET-OMat"}, "values": {"mean_charges_e": {"Ti": 1.26, "Ga": -0.2, "Si": -0.77}, "charges_of_unlike_sites_e": {"Si1": -0.85, "Si2": -0.84, "Si3": -0.62}, "mean_basin_volumes_Å3": {"Ti": 10.1, "Ga": 15.0, "Si": 17.4}}, "ground_state": {"method": "r²SCAN", "program": "our DFT code", "energy_above_hull_meV_per_atom": 10, "magnetic_order": "none"}, "run_times": {"this_property": ["Our DFT code, r²SCAN single point with Bader charges (6 atoms, 1,080 k-points): 26 s on 4 vCPUs (AMD EPYC)."]}}